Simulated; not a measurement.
{"formula": "TaV2Se4S2", "space_group": "P3m1", "property": "magnetocrystalline anisotropy and orbital moments", "method": {"name": "r²SCAN with spin–orbit coupling, in the projected form, by second variation, summed by tetrahedra", "program": "dft", "known_error": "On 20 ferromagnetic metals in our tests, given their measured structures and orders, it had the measured easy direction for 16 and the anisotropy constant within a factor of two for 10, but another order can reverse its sign. r²SCAN has no unique form for spins that can tilt. On 60 random magnets with small cells, in the DFT code but with smearing, older PAW data and coarser k-meshes, the spin–orbit part in its multicollinear form, which we trust less, differed from the projected form's by a median of 21%, and had the other sign for 6. In the projected form, second variation came within 10% of self-consistent runs for 56 of the 58 of those that had both."}, "notes": ["With so heavy an element, second variation can be a third off a self-consistent result.", "The anisotropy is for 0 K, and includes the dipolar energy. We haven't tested the orbital moments against measurements.", "The remaining notes are on the crystal's structure and ground state.", "Without a U, r²SCAN+rVV10 can turn an insulating sulfide or selenide with moments into a metal, as r²SCAN did GaV₄S₈ in our tests, though most such metals had no gap in HSE06 either.", "r²SCAN+rVV10 can give a metal moments that are too large, or that the real one lacks, and can choose the wrong order."], "caution": "The crystal's structure or ground state is in some doubt; see the notes after the results.", "structure": {"cell": {"a": 3.33, "c": 19.511}, "sites": [["Ta", "1a", 0, 0, 0], ["V", "1a", 0, 0, 0.3485], ["V", "1b", "1/3", "2/3", 0.6772], ["Se", "1a", 0, 0, 0.596], ["Se", "1a", 0, 0, 0.7582], ["Se", "1b", "1/3", "2/3", 0.2674], ["Se", "1b", "1/3", "2/3", 0.4296], ["S", "1b", "1/3", "2/3", 0.0797], ["S", "1b", "1/3", "2/3", 0.9202]], "relaxed_in": "r²SCAN+rVV10", "starting_structure": "a calculated one from the Alexandria database"}, "values": {"anisotropy_constant_MJ_per_m3": -3.0, "anisotropy_energy_meV_per_magnetic_atom": -1.8, "easy_plane_at_right_angles_to": "c", "direction_is_clear_of_the_k_point_error": true, "orbital_moments_μB": {"spins along c": {"Ta": 0.005, "V1": -0.01, "V2": -0.011, "Se1": 0.003, "Se2": 0.003, "Se3": 0.003, "Se4": 0.003, "S1": 0.003, "S2": 0.003}, "spins along a": {"Ta": -0.017, "V1": 0.006, "V2": 0.005, "Se1": 0.005, "Se2": 0.005, "Se3": 0.005, "Se4": 0.005, "S1": 0.002, "S2": 0.002}}}, "ground_state": {"method": "r²SCAN+rVV10", "program": "dft", "energy_above_hull_meV_per_atom": 34, "magnetic_order": "ferrimagnetic", "kind_of_order_is_decided_in_this_method": false}, "notes_on_the_results": {"notes": ["In the calculated order, spins are parallel out to 6.66 Å, and opposed in all of the V1–V2 pairs at 6.69 Å and in all at 7.48 Å. An element's sites are numbered as they come in the structure. The real crystal's pattern can be another.", "Spin–orbit coupling is added to the collinear state by second variation. In r²SCAN the spin moments within atomic spheres are Ta 0.27, V1 −1.04, V2 1.04, Se1 −0.09, Se2 −0.09, Se3 0.09, Se4 0.09 μB.", "The spins lie in the plane at right angles to c. Along c they cost 1.75 meV per magnetic atom more, so K = −3.00 MJ/m³, to within about 0.28 from the k-points and how they are summed.", "In meV per magnetic atom, the energy along a less that along c is made of −1.41 from spin–orbit coupling in second variation with smearing, −0.32 from removing the smearing and −0.02 from the dipolar fields between the atoms (without a sample's shape). Half the change in each element's spin–orbit energy is Ta −0.97, V −0.12, Se −0.20, S −0.04. That splits what two elements cause together equally between them, and would add up to the first part if second order were exact.", "Orbital moments are means over a site's atoms, projected on orthogonalised (Löwdin) atomic orbitals, in second variation, and positive where parallel to the atom's spin.", "The dipolar part is summed over the spin density of the run without spin–orbit coupling. It leaves out each atom's field on itself, taking an atom to be all the points that lie nearest to it.", "In its projected form, r²SCAN sees the spin density only along the direction that is being tested, so a tilt of the spins away from that direction has no exchange field.", "The finest k-mesh has 6,534 points. The directions' energies are summed on it by tetrahedra, which have no smearing but converge more slowly with the k-mesh. The density, the spin and orbital moments and the elements' shares have a Gaussian smearing of 0.1 eV. The PAW data and the cutoff, of 495 eV, are the defaults of the DFT code.", "The remaining notes are on the crystal's structure and ground state.", "The magnetic order is undecided, since the lowest states are too close to rank with confidence."]}, "run_times": {"this_property": ["r²SCAN single point (9 atoms, 242 k-points, spin-polarised): 37 s on 4 vCPUs (Intel Xeon).", "NumPy and SciPy, dipolar sum over the spin density: 6 s on 4 vCPUs (Intel Xeon).", "r²SCAN single point with force-theorem magnetic anisotropy, continued from the converged state, 3 runs (9 atoms, 242 k-points, spin-polarised): from 84 s to 8.7 min (6,534-point k-mesh for the non-self-consistent bands) on 4 vCPUs (Intel Xeon), summing to 14 min.", "Together these used 59 vCPU-minutes."]}}